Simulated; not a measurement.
{"formula": "Tm6Mn23", "space_group": "Fm-3m", "property": "magnetic ground state among collinear orders", "method": {"name": "r²SCAN", "program": "our DFT code", "known_error": "On metals of V to Ni other than oxides and halides in our tests, it told rightly whether a magnet has a net moment or is an antiferromagnet in 82 of 96, made strong magnets' net moments 14% too large on average, and gave moments to 13 of 22 that have no magnetic order. Its competing phases and elements may have used any of our builds. Put on one zero, their energies agreed within 0.13 meV per atom in nine of ten, but about one magnetic run in fifty ended in another state."}, "notes": ["The moments are spins alone, and a site's is that within a sphere whose radius is about 0.4 of its atom's shortest bond.", "A label such as Mn1 counts that element's sites, in the structure's order.", "The polarisation is averaged over about 0.1 eV.", "Moments that are too large can reverse the polarisation's sign, as they do in iron.", "Tm is calculated as trivalent, with its 4f electrons held in the core, so their moment and levels are left out. Its PAW file is pslibrary's, regenerated with an added f projector that was set by agreement with VASP.", "In our tests r²SCAN made most magnetic metals' net moments too large, a few by over half. A weak moment can be several times too large, and even a large one may not be real.", "r²SCAN's large moments on Mn made several metals' volumes over 5% too large in our tests."], "caution": "Some of these results are doubtful; see the notes after them.", "values": {"magnetic_order_without_4f_moments": "ferrimagnetic", "kind_of_order_is_decided_in_this_method": true, "net_moment_without_4f_moments_μB_per_formula_unit": 34.78, "magnetisation_without_4f_moments_T": 0.81, "site_moments_without_4f_moments_μB": {"Tm": 0.13, "Mn1": -3.34, "Mn2": -3.57, "Mn3": 3.78, "Mn4": 3.28}, "spin_polarisation_at_fermi_level_percent_without_4f_moments": 74, "list_of_orders": [{"order": "the ground state's order (spins opposed in all of the Mn2–Mn4 pairs at 2.58 Å, all of the Mn1–Mn3 pairs at 2.61 Å and none of the Mn3–Mn3 pairs at 3.01 Å)", "energy_meV_per_magnetic_atom": 0}, {"order": "spins opposed in 3/4 of the Mn2–Mn4 pairs at 2.58 Å, all of the Mn1–Mn3 pairs at 2.61 Å and none of the Mn3–Mn3 pairs at 3.01 Å", "energy_meV_per_magnetic_atom": 42}, {"order": "spins opposed in all of the Mn2–Mn4 pairs at 2.58 Å, none of the Mn1–Mn3 pairs at 2.61 Å and none of the Mn3–Mn3 pairs at 3.01 Å", "energy_meV_per_magnetic_atom": 46}]}, "structure": {"cell": {"a": 12.6}, "sites": [["Tm", "24e", 0.2964, 0, 0], ["Mn", "4a", 0, 0, 0], ["Mn", "24d", 0, 0.25, 0.25], ["Mn", "32f", 0.1194, 0.1194, 0.1194], ["Mn", "32f", 0.3229, 0.3229, 0.3229]], "relaxed_in": "r²SCAN", "starting_structure": "a calculated one from the Materials Project"}, "measured": ["The measured magnetic order is ferrimagnetic, from the saturation moment (DeSavage et al., Journal of Applied Physics, 1965). The calculation holds the 4f electrons of Tm in the core, and so leaves out their moments.", "A real order can be non-collinear, or repeat over a longer distance than any of the few arrangements that are calculated."], "ground_state": {"method": "r²SCAN", "program": "our DFT code", "energy_above_hull_meV_per_atom": 0}, "notes_on_the_results": {"notes": ["By their coarse meshes of k-points, the list's energies can be several meV off.", "Spins are opposed in all of the Mn2–Mn4 pairs at 2.58 Å and in none of the Mn4–Mn4 pairs at 2.60 Å.", "This is the lowest state found from 79 collinear starts. The list's distances and energies, per Mn, are from rougher runs with fewer k-points, on the structure relaxed from parallel spins. Some spins of a parallel start turned over by themselves, so there is no relaxed parallel state to compare with. The list leaves out further states, from +48 up.", "It isn't a half-metal: the minority spin has a gap of 0.12 eV, but the Fermi level lies 0.14 eV above it."]}}